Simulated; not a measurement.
{"formula": "Cs3Gd(PO4)2", "space_group": "P2_1", "property": "Bader charges", "method": {"name": "r²SCAN, with Bader's analysis of the density", "program": "our DFT code", "known_error": "In our tests on over 100 crystals, our DFT code's and VASP's mean charges of an element differed by 0.01 e in the median, and by about 0.3 e at most, in perchlorates, where our DFT code's match a calculation with all the electrons."}, "notes": ["A Bader charge is not an oxidation state: in a salt it's usually smaller, and in an alloy it also counts how the atoms share the space.", "Our own script averages the atoms' charges, and gives any maximum of the density on a bond between two like atoms of a non-metal or metalloid to those atoms.", "The remaining notes are on the crystal's structure and ground state.", "The gap in r²SCAN is typically 20 to 30% too narrow, by our tests.", "r²SCAN can choose the wrong magnetic order, or give one to a crystal that really has none."], "caution": "The crystal's structure or ground state is in some doubt; see the notes after the results.", "structure": {"cell": {"a": 10.355, "b": 10.429, "c": 10.615, "beta": 107.8}, "sites": [["Cs", "2a", 0.0102, 0, 0.2942], ["Cs", "2a", 0.0324, 0.3519, 0.1677], ["Cs", "2a", 0.2719, 0.0662, 0.0657], ["Cs", "2a", 0.2849, 0.4807, 0.5211], ["Cs", "2a", 0.3314, 0.599, 0.9571], ["Cs", "2a", 0.4751, 0.9006, 0.7199], ["Gd", "2a", 0.1592, 0.1481, 0.6643], ["Gd", "2a", 0.3421, 0.7921, 0.3339], ["P", "2a", 0.0962, 0.6711, 0.1447], ["P", "2a", 0.1345, 0.7989, 0.5773], ["P", "2a", 0.3617, 0.1392, 0.4243], ["P", "2a", 0.4007, 0.2783, 0.8501], ["O", "2a", 0.0114, 0.2545, 0.499], ["O", "2a", 0.023, 0.154, 0.797], ["O", "2a", 0.0551, 0.6167, 0.0048], ["O", "2a", 0.1213, 0.9361, 0.6301], ["O", "2a", 0.1393, 0.8148, 0.1497], ["O", "2a", 0.1994, 0.7087, 0.6919], ["O", "2a", 0.2182, 0.8048, 0.4793], ["O", "2a", 0.2254, 0.6032, 0.2368], ["O", "2a", 0.2695, 0.3436, 0.76], ["O", "2a", 0.2782, 0.1281, 0.5208], ["O", "2a", 0.2926, 0.2261, 0.3079], ["O", "2a", 0.3672, 0.1317, 0.8341], ["O", "2a", 0.3826, 0.003, 0.3738], ["O", "2a", 0.435, 0.3186, 0.9941], ["O", "2a", 0.4785, 0.8068, 0.2033], ["O", "2a", 0.4957, 0.6923, 0.4991]], "relaxed_in": "r²SCAN", "starting_structure": "a measured one from the Crystallography Open Database"}, "values": {"mean_charges_e": {"Cs": 0.89, "Gd": 2.24, "P": 3.85, "O": -1.58}, "mean_basin_volumes_Å3": {"Cs": 35.5, "Gd": 15.1, "P": 2.8, "O": 17.5}}, "ground_state": {"method": "r²SCAN", "program": "our DFT code", "energy_above_hull_meV_per_atom": 0, "magnetic_order": "ferromagnetic", "kind_of_order_is_decided_in_this_method": false}, "notes_on_the_results": {"notes": ["The basins leave out 2% of the cell, where the density is under 0.001 electrons per bohr³.", "The remaining notes are on the crystal's structure and ground state.", "The magnetic order is undecided, since the lowest states are too close to rank with confidence."]}, "run_times": {"this_property": ["Our DFT code, r²SCAN single point with Bader charges (56 atoms, 36 k-points, spin-polarised): 4.0 min on 16 vCPUs (AMD EPYC)."]}}